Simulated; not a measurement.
{"formula": "Ti4BiSb", "space_group": "I4mm", "property": "orbital make-up of the electronic states", "method": {"name": "r²SCAN, with Löwdin's projections of the states", "program": "our DFT code", "known_error": "In our tests on 61 crystals, our DFT code and VASP agreed within 0.05 eV on a centre and 1 point on a share nine times in ten, but another choice of orbitals often changes a share by 10 to 60% of itself, and typically moves a centre by 0.1 eV, or by 0.3 for an early metal's d and 0.7 for a metal's p."}, "notes": ["Our DFT code projects the states on free atoms' orbitals, made orthogonal by Löwdin's method, and our own script averages over energy, so counts and shares are approximate.", "A shell's centre is the mean energy of the middle 80% of its filled states, over all its element's atoms, and its marks are the means around their 10% and 90% points. Its count includes its share of the bonds, so a formally empty shell has one too.", "Energies are from the Fermi level, and states are counted down to −17 eV. A shell may have gaps between its marks, so its centre is a mean and needn't be a level. Weight in a distant band can pull a mark far out, and the centre too.", "Densities of states are of both spins, and are converged to about 5%, except beside narrow peaks and in dips. Those at the Fermi level are averaged over about 0.1 eV, so beside a steep edge they take in its tail.", "The rest of the states lies in shells that aren't named, such as most elements' outer s, or in no orbital, as between the atoms. Most metals' empty p shells aren't projected on, so their neighbours' counts and shares take in part of that weight.", "These states are calculated without spin–orbit coupling, which would split Bi 6p and Sb 5p.", "The remaining notes are on the crystal's structure and ground state.", "r²SCAN can give a metal moments that are too large, or that the real one lacks, and can choose the wrong order."], "values": {"filled_shells": {"Ti 3d": {"electrons_per_atom": 3.0, "centre_eV": -1.53, "lower_mark_eV": -4.1, "upper_mark_eV": -0.4}, "Bi 6s": {"electrons_per_atom": 1.6, "centre_eV": -12.02, "lower_mark_eV": -12.6, "upper_mark_eV": -9.9}, "Bi 6p": {"electrons_per_atom": 3.9, "centre_eV": -3.68, "lower_mark_eV": -5.4, "upper_mark_eV": -2.1}, "Sb 5s": {"electrons_per_atom": 1.5, "centre_eV": -10.43, "lower_mark_eV": -11.0, "upper_mark_eV": -8.3}, "Sb 5p": {"electrons_per_atom": 3.9, "centre_eV": -3.77, "lower_mark_eV": -5.3, "upper_mark_eV": -2.3}}, "states_at_the_fermi_level_per_eV_per_atom": 0.52, "mean_states_per_eV_per_atom_in_ranges_from_the_fermi_level": {"−1.5 to 0 eV": 0.88, "−0.3 to 0 eV": 0.57, "0 to 0.3 eV": 0.62, "0 to 1.5 eV": 1.13}, "shares_at_the_fermi_level_percent": {"Ti 3d": 89, "Bi 6p": 3, "Sb 5p": 3, "the rest": 5}, "states_at_the_fermi_level_per_eV_per_atom_of_its_element": {"Ti 3d": 0.7, "Bi 6s": 0.007, "Bi 6p": 0.092, "Sb 5s": 0.004, "Sb 5p": 0.083}}, "structure": {"cell": {"a": 4.043, "c": 14.608}, "sites": [["Ti", "2a", 0, 0, 0], ["Ti", "2a", 0, 0, 0.3227], ["Ti", "4b", 0, 0.5, 0.1543], ["Bi", "2a", 0, 0, 0.8029], ["Sb", "2a", 0, 0, 0.5156]], "relaxed_in": "r²SCAN", "starting_structure": "a calculated one from the Open Quantum Materials Database"}, "ground_state": {"method": "r²SCAN", "program": "our DFT code", "energy_above_hull_meV_per_atom": 20, "magnetic_order": "ferrimagnetic"}, "notes_on_the_results": {"notes": ["Within 1.5 eV of the Fermi level the density of states, per eV and atom and averaged over about 0.1 eV, is highest (1.52) at the upper end of that range. Within 1.5 eV of the Fermi level it is lowest (0.51) at +0.05 eV."]}, "run_times": {"this_property": ["Our DFT code, r²SCAN single point with density of states (6 atoms, 9×9×9 k-mesh, 17×17×17 k-mesh for the density of states, spin-polarised): 80 s on 16 vCPUs (AMD EPYC)."]}}